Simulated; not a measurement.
{"formula": "TiVMo2O6", "space_group": "R3", "property": "magnetic ground state among collinear orders", "method": {"name": "r²SCAN+U (U = 1.4 eV on Ti, 1 eV on V and 2.7 eV on Mo)", "program": "our DFT code", "known_error": "On oxides and halides with a U in our tests, it told rightly whether a magnet has a net moment or is an antiferromagnet in 158 of 184, missed measured ordered moments by 0.3 μB on average, and gave an order to 10 of 11 that really have none. Its competing phases and elements may have used any of our builds. Put on one zero, their energies agreed within 0.13 meV per atom in nine of ten, but about one magnetic run in fifty ended in another state."}, "notes": ["The moments are spins alone, and a site's is that within a sphere whose radius is about 0.4 of its atom's shortest bond. That holds only a third to three quarters of a 4d or 5d ion's spin.", "A label such as Mo1 counts that element's sites, in the structure's order.", "In r²SCAN+U, our DFT code puts Mo₂O₃, of which our lists have no measured sample, 0.2 eV per Mo below a mixture of Mo and MoO₂, with the metal at its fitted energy. VASP, whose U acts on other orbitals, puts it 0.1 eV above. So the energy of a reaction in which trivalent Mo changes its valence is unsure by a few tenths of an eV per Mo, which can bear on the energy above the hull.", "The gap in r²SCAN+U may be too narrow, but a U on Mo or W can also open a gap in a crystal that is really a metal."], "caution": "Some of these results are doubtful; see the notes after them.", "structure": {"cell": {"a": 5.219, "c": 14.349}, "sites": [["Ti", "3a", 0, 0, 0], ["V", "3a", 0, 0, 0.4951], ["Mo", "3a", 0, 0, 0.3002], ["Mo", "3a", 0, 0, 0.8021], ["O", "9b", 0.0279, 0.3353, 0.0626], ["O", "9b", 0.0438, 0.6806, 0.5689]], "relaxed_in": "r²SCAN+U (U = 1.4 eV on Ti, 1 eV on V and 2.7 eV on Mo)", "starting_structure": "a calculated one from the Alexandria database"}, "values": {"magnetic_order": "ferrimagnetic", "kind_of_order_is_decided_in_this_method": true, "net_moment_μB_per_formula_unit": 3.0, "magnetisation_T": 0.31, "site_moments_μB": {"V": -2.03, "Mo1": 1.69, "Mo2": 1.71, "O1": 0.03, "O2": 0.04}, "list_of_orders": [{"order": "the ground state's order (spins opposed in all of the Mo1–V pairs at 2.92 Å, all of the Mo2–V pairs at 3.09 Å, all of the Mo1–V pairs at 3.56 Å and none of the Mo1–Mo2 pairs at 3.84 Å)", "energy_meV_per_magnetic_atom": -175}, {"order": "spins opposed in all of the Mo1–V pairs at 2.92 Å, all of the Mo2–V pairs at 3.09 Å, none of the Mo1–V pairs at 3.56 Å and all of the Mo1–Mo2 pairs at 3.84 Å", "energy_meV_per_magnetic_atom": -154}, {"order": "spins opposed in all of the Mo1–V pairs at 2.92 Å, 2/3 of the Mo2–V pairs at 3.09 Å, 2/3 of the Mo1–V pairs at 3.56 Å and 2/3 of the Mo1–Mo2 pairs at 3.84 Å", "energy_meV_per_magnetic_atom": -136}, {"order": "parallel spins", "energy_meV_per_magnetic_atom": 0}]}, "ground_state": {"method": "r²SCAN+U", "program": "our DFT code", "energy_above_hull_meV_per_atom": 30}, "notes_on_the_results": {"notes": ["By their coarse meshes of k-points, the list's energies can be several meV off.", "The lowest calculated mixture of competing phases rests on the fitted energy of Mo, with which that metal's compounds are usually off by 0.1 eV for each of its atoms, and seldom by over 0.3. Alloys and other metal-rich compounds of Mo are left out in r²SCAN+U, and one of them might lower the mixture.", "Spins are opposed in all of the Mo1–V pairs at 2.80 Å and in all of the Mo2–V pairs at 3.04 Å.", "This is the lowest state found from 17 collinear starts. The list's distances and energies, per V or Mo atom, are from rougher runs with fewer k-points, on the structure relaxed from parallel spins. With the two compared states relaxed and with the full k-points, this state lies 205 meV per V or Mo atom below parallel spins. The list leaves out further states, from −129 up."]}}